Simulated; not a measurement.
{"formula": "ZnBr2", "space_group": "I4_1/acd", "property": "vacancy", "of": {"defect": "Zn vacancy", "charge": 0}, "method": {"name": "r²SCAN+rVV10 supercell, relaxed in a fixed cell", "program": "dft", "known_error": "In 25 pure metals the vacancy's energy was 0.3 eV from the measured one on average and up to 1.1 eV off, and five vacancies other than O's in compounds with a gap were 0.2 to 1.1 eV too low; no alloy or metallic compound was checked, and of magnetic compounds only two oxides, whose O vacancies were 0.3 and 0.9 eV too high."}, "notes": ["It is in a supercell of 96 atoms that repeats every 11.2 Å.", "In the compound the chemical potential of Zn is at most its element's, and wherever it is lower, the vacancy costs less by as much.", "Only the neutral defect was calculated, though in a crystal with a gap a charged one may cost less.", "The remaining notes are on the crystal's structure and ground state.", "The gap of a halide in r²SCAN+rVV10 is typically 25 to 35% too narrow, by our tests."], "caution": "Some of these results are doubtful; see the notes after them.", "structure": {"origin_choice": 2, "cell": {"a": 11.204, "c": 21.837}, "sites": [["Zn", "32g", 0.1159, 0.1244, 0.3128], ["Br", "16d", 0, 0.25, 0.0042], ["Br", "16e", 0.2429, 0, 0.25], ["Br", "32g", 0.0082, -0.0015, 0.8755]], "relaxed_in": "r²SCAN+rVV10", "starting_structure": "a measured one from the Crystallography Open Database"}, "values": {"formation_energy_with_its_atom_put_in_its_element_eV": 4.77, "the_same_with_no_atom_moved_eV": 5.2, "element_as": "hcp Zn (space group P6_3/mmc)", "change_of_net_moment_muB": 2.0}, "ground_state": {"method": "r²SCAN+rVV10", "program": "dft", "energy_above_hull_meV_per_atom": 0, "magnetic_order": "none"}, "notes_on_the_results": {"notes": ["Those differ slightly, which adds to the error of any difference between the runs, and can by itself fail a check.", "Relaxing moves the nearest atoms: 4 Br by 0.03 to 0.45 Å inwards. The distances that shorten by 0.4 Å or more, to under 3.6 Å, are 1 Br–Br from 3.98 to 2.92 Å and 1 Br–Br from 3.93 to 3.07 Å.", "The crystal's gap in r²SCAN+rVV10 is 3.74 eV, and the vacancy leaves 1.0 empty states in it, about 0.6 eV above the valence band, and 1.0 empty states in it, about 1.1 eV above the valence band.", "Many real oxides, nitrides and halides trap a hole on one or two anions beside a cation's vacancy, and a functional without exact exchange tends to spread it. So such a vacancy's empty levels may lie much deeper in the gap, and nothing here shows that it is a shallow acceptor.", "A learned potential (PET-OMat) gave DFT its first guess. It also pushed the atoms around this vacancy to look for other minima, and the lowest that it reached in that way led DFT to a higher form. From the undistorted crystal, DFT reached the same energy. Four further starting structures for DFT had a new bond between two of the vacancy's anions. Those gave no clearly lower form. Also relaxed: the same site from a starting structure with bonded anions, 0.15 eV higher (its largest move is Br's 0.88 Å, its shortest new contact is Br–Br at 2.31 Å and its highest filled level lies about 0.7 eV above the valence band); the same site from a starting structure with bonded anions, 0.22 eV higher (its largest move is Br's 0.90 Å, its shortest new contact is Br–Br at 2.31 Å and its highest filled level lies about 0.8 eV above the valence band); the same site from a pushed guess, 0.31 eV higher (its largest move is Zn's 1.73 Å, its shortest new contact is Br–Zn at 2.45 Å and its highest filled level lies about 0.6 eV above the valence band)."]}, "run_times": {"this_property": ["The learned potential PET-OMat, relaxations of a supercell with a vacancy (95 atoms, 1 defect position): 74 s on 16 vCPUs (AMD EPYC).", "r²SCAN+rVV10 relaxation in a fixed cell, 10 runs (4 k-points): from 57 s (96 atoms, 6 steps) to 4.0 min (95 atoms, spin-polarised, 12 steps) on 16 vCPUs, summing to 23 min.", "r²SCAN+rVV10 single point, 18 runs: from 13 s (48 atoms, 16 k-points) to 1.8 min (95 atoms, 8 k-points, spin-polarised) on 16 vCPUs (AMD EPYC), summing to 18 min.", "r²SCAN+rVV10 single point (48 atoms, 8 k-points): 27 s on 4 vCPUs (Intel Xeon).", "r²SCAN+rVV10 single point, 4 runs (95 atoms, 4 k-points, spin-polarised): 6.9 to 13 min each on 16 vCPUs (AMD EPYC), summing to 36 min.", "Together these used 21 vCPU-hours.", "Its runs, timed or not, include those on the perfect crystal, but not any shared ones behind its element's energy."]}}